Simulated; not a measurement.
{"formula": "Rb2YbMgBi2", "space_group": "P-4m2", "property": "refractive index and optical absorption", "method": {"name": "r²SCAN with spin–orbit coupling, by independent particles, with the shift that would give HSE06's gap without the coupling, and without excitons, local fields or phonons", "program": "dft"}, "notes": ["Optical spectrum by independent particles, in the DFT code with r²SCAN and spin–orbit coupling, on the structure that r²SCAN+rVV10 relaxed, without excitons, local fields or phonons. Each transition is smeared by 0.1 eV, which limits how well an onset is placed.", "The remaining notes are on the crystal's structure and ground state.", "r²SCAN binds trivalent Yb too weakly, by about 0.6 eV for each Yb atom beyond its usual error, and divalent YbCl₂ by 0.4, in our tests against measurement.", "r²SCAN puts ytterbium's filled 4f states too high, so the real gap may be much wider than r²SCAN's.", "With spin–orbit coupling a gap in r²SCAN+rVV10 is usually too narrow, so it needn't be nearer the real one than the gap without."], "caution": "Some of these results are doubtful; see the notes after them.", "structure": {"cell": {"a": 5.128, "c": 8.686}, "sites": [["Rb", "2g", 0, 0.5, 0.3571], ["Yb", "1a", 0, 0, 0], ["Mg", "1b", 0.5, 0.5, 0], ["Bi", "2g", 0, 0.5, 0.7991]], "relaxed_in": "r²SCAN+rVV10", "starting_structure": "a calculated one from the Open Quantum Materials Database"}, "values": {"refractive_index_at_589_nm": null, "onset_of_direct_absorption_at_1_per_μm_eV": null}, "ground_state": {"method": "r²SCAN+rVV10", "program": "dft", "energy_above_hull_meV_per_atom": 0, "magnetic_order": "none"}, "notes_on_the_results": {"notes": ["Since the unshifted direct gap with the coupling is so narrow, none of the figures in these notes is given as a value.", "Every transition is moved up by 0.94 eV, which without the coupling would make the least direct gap 1.09 eV, as in HSE06. The coupling narrows r²SCAN's least direct gap by 0.10 eV, to 0.05 eV, which the shift makes 0.99 eV. It narrows r²SCAN's band gap by 0.09 eV, and the same change turns the 1.05 eV in HSE06 into 0.96 eV.", "Averaged over polarisations, absorption reaches 1 per μm (10⁴ cm⁻¹) at 0.99 eV, which is 0.03 eV above the band gap of 0.96 eV, and 10 per μm at 1.22 eV. At 589 nm (2.10 eV) it is 8.3 per μm.", "Some polarisation reaches 1 per μm at 0.99 eV, and at 1.09 eV all of them do, a spread of 0.10 eV. By axis, it is first reached at 0.99 eV across c and 1.09 eV along c.", "Up to 8 eV, the mean ε₂, smoothed by 0.1 eV, has peaks of 10 at 1.3 eV and 12 at 4.2 eV.", "With the ions held, the mean permittivity is 9.20 in the static limit, for a long-wave index of 3.03 and a birefringence of 0.200. At 589 nm the mean refractive index is 2.49 (2.48 across c and 2.50 along c), with a birefringence of 0.016. That photon's energy lies above the direct gap, so the index there is the real part of a complex one, and can change fast with the wavelength. The mean index rises by 0.7347 from 656 to 486 nm, for an Abbe number of 2.0, which doesn't count, since the crystal absorbs at or near those wavelengths.", "Sunlight (AM1.5G) offers 50.3 mA/cm² above the band gap of 0.96 eV, of which a film 500 nm thick on a mirror, with no reflection at its front, absorbs 47.9. With only the radiative loss of a perfect absorber with that gap, the film's efficiency would be 29.7%.", "Without the coupling, by the same functional and shift, absorption would reach 1 per μm at 1.27 eV, which is 0.22 eV above its band gap of 1.05 eV; the spread between polarisations would be 0.15 eV; at 589 nm the absorption would be 13 per μm and the index 2.65; the film's efficiency would be 28.2%.", "The shift exceeds the unshifted direct gap with the coupling, so the strength of the absorption near the edge is uncertain. With the coupling the unshifted direct gap is under 0.15 eV. In this sum one k-point at so narrow a gap stands for its whole cell of the mesh, or is missed, so the absorption near the edge and the permittivity can be out several times over. r²SCAN misplaces the f levels of Yb, so the transitions from or to them are unreliable.", "The remaining notes are on the crystal's structure and ground state.", "Spin–orbit coupling takes the ground state's density of states at the Fermi level from 0.00 to 2.16 per eV per atom."], "on_the_method": {"known_error": "Our tests don't cover a spectrum that fails its checks."}}, "run_times": {"this_property": ["r²SCAN single point, 2 runs (6 atoms): 13 s (75 k-points) and 17 s (150 k-points) on 4 vCPUs (Intel Xeon).", "r²SCAN single point with band energies, 2 runs (6 atoms, 100 k-points): 18 s (bands at 15 k-points) and 34 s (bands at 79 k-points) on 4 vCPUs (Intel Xeon).", "HSE06 single point with band energies (6 atoms, 64 k-points, bands at 2 k-points): 76 s on 16 vCPUs (Intel Xeon).", "r²SCAN+SOC single point with band energies (6 atoms, 64 k-points, with a search for the band edges over many further k-points): 8 s on 16 vCPUs (AMD EPYC).", "r²SCAN+SOC ground state and band symmetries (6 atoms, 144 k-points): 72 s on 16 vCPUs (Intel Xeon).", "r²SCAN+SOC single point with independent-particle optics (6 atoms, 128 k-points, 8,192-point k-mesh for the optics, 88 empty bands): 28 min on 32 vCPUs (Intel Xeon).", "r²SCAN single point with independent-particle optics (6 atoms, 128 k-points, 8,192-point k-mesh for the optics, 85 bands): 2.7 min on 16 vCPUs (Intel Xeon).", "r²SCAN single point with independent-particle optics (6 atoms, 150 k-points, 75-point k-mesh for the optics, 85 bands, k·p interpolation between the k-points): 74 s on 4 vCPUs (Intel Xeon).", "Together these used 17 vCPU-hours."]}}